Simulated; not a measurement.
{"formula": "Y4TeS2", "space_group": "R-3m", "property": "one free layer's structure and bands, and the energy to peel it off the crystal", "method": {"name": "r²SCAN+rVV10", "program": "dft", "known_error": "Layers with moments or a Hubbard U are all but untested against measurement, and in our tests of r²SCAN+rVV10 on others its exfoliation energies lay within the wide scatter of measurements for three crystals and 35% under the one measurement for a fourth, and of gapless layers only graphene has been compared, whose work function it put 0.3 eV too low."}, "notes": ["The layer's values leave out spin–orbit coupling.", "The free layer keeps the order of spins that it has within the crystal, and no other was tried.", "r²SCAN can give a metal moments that the real one lacks, so the layer's may be false, and so may the bands that it has with them.", "The layer was relaxed with about 14 Å of vacuum between its images, keeping its symmetry, and wasn't tested for distortions or unstable vibrations. Its cell is converged to about 0.3% by its stress, with any steps made between relaxations in fixed cells.", "The space group and the ground state are the bulk crystal's, as are the sizes of the errors in the later notes, though their warnings about the method hold for the layer too."], "caution": "Some of these results are doubtful; see the notes after them.", "values": {"exfoliation_energy_meV_per_Å2": 140.6, "exfoliation_energy_meV_per_atom": 273, "layer_band_gap_eV": 0.0, "layer_states_at_fermi_level_per_eV_per_atom": 0.29, "layer_band_overlap_eV": 0.53, "layer_work_function_eV": 3.53, "layer_magnetic_order": "ferromagnetic", "layer_net_moment_μB_per_formula_unit": 1.87, "layer_thickness_between_outermost_nuclei_Å": 10.17, "layer_strain_when_freed_percent": -1.1, "layer_spacing_in_the_crystal_Å": 13.07, "shortest_contact_between_layers_Å": 3.71}, "structure": {"free_layer": {"layer_group_in_its_standard_setting": "p-3m1", "cell": {"a": 3.918, "b": 3.918, "gamma": 120.0}, "columns": ["element", "x", "y", "height_Å", "moment_within_its_sphere_μB"], "atoms": [["Y", 0.0, 0.0, -5.083, 0.21], ["Y", 0.3333, 0.6667, -2.104, -0.02], ["Y", 0.6667, 0.3333, 2.104, -0.02], ["Y", 0.0, 0.0, 5.083, 0.21], ["Te", 0.0, 0.0, 0.0, 0.0], ["S", 0.6667, 0.3333, -3.585, 0.01], ["S", 0.3333, 0.6667, 3.585, 0.01]], "relaxed_in": "r²SCAN+rVV10"}, "bulk_crystal": {"cell": {"a": 3.963, "c": 39.224}, "sites": [["Y", "6c", 0, 0, 0.1294], ["Y", "6c", 0, 0, 0.2803], ["Te", "3a", 0, 0, 0], ["S", "6c", 0, 0, 0.4234]], "relaxed_in": "r²SCAN+rVV10", "starting_structure": "a calculated one from the Alexandria database"}}, "ground_state": {"method": "r²SCAN+rVV10", "program": "dft", "energy_above_hull_meV_per_atom": 39, "magnetic_order": "ferromagnetic", "kind_of_order_is_decided_in_this_method": false}, "notes_on_the_results": {"notes": ["The layer's bands overlap only slightly, and the method makes gaps too narrow, so the real layer may have one.", "The shortest contact between the crystal's layers is Y–Y, which may be partly a chemical bond, unlike those in the van der Waals crystals of our tests.", "The remaining notes are on the crystal's structure and ground state.", "The magnetic order is undecided, since the lowest states are too close to rank with confidence. DFT often gives a metal weak moments that the real one lacks, so this one's may not be real."]}, "run_times": {"this_property": ["r²SCAN+rVV10 single point, 7 runs (7 atoms, spin-polarised): from 10 s (196 k-points, cell with vacuum) to 46 s (980 k-points) on 16 vCPUs (AMD EPYC), summing to 3.0 min.", "r²SCAN+rVV10 relaxation in a fixed cell, 3 runs (7 atoms, 196 k-points, spin-polarised, cell with vacuum, 4 steps): 12 to 24 s each on 16 vCPUs (AMD EPYC), summing to 48 s.", "r²SCAN+rVV10 single point with band energies, 3 runs (7 atoms, 196 k-points, spin-polarised, cell with vacuum): from 9 s (bands at 23 k-points) to 18 s (bands at 121 k-points) on 16 vCPUs (AMD EPYC), summing to 39 s.", "Together these used 72 vCPU-minutes."]}}